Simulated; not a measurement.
{"formula": "Er2Sn2O7", "space_group": "Fd-3m", "property": "band gap under pressure", "method": {"name": "r²SCAN, from cells of slightly less and more volume with the shape and atoms relaxed, at 0 K", "program": "our DFT code", "known_error": "In our tests of r²SCAN on nine mostly stiff crystals without moments, the gap's dE/d ln V was on average 1.0 eV from the measured one and its dE/dP 7 meV per GPa, though a soft crystal's error per GPa can be many times that; none of those tests used our PAW files with 4f in the core."}, "notes": ["With 4f held in the core, the band edges are those of the other electrons, and the real crystal may have a 4f level between them.", "The slopes leave out spin–orbit coupling, which can change them.", "The remaining notes are on the crystal's structure and ground state.", "Er is calculated as trivalent, with its 4f electrons held in the core, so their moment and levels are left out. Its PAW file is pslibrary's, regenerated with an added f projector that was set by agreement with VASP.", "The gap in r²SCAN is usually too narrow, but the 4f levels that are left out, above all Pr's and Tb's, can really lie inside a wide gap, and make the real one narrower still.", "The ground state's values with spin–orbit coupling are our DFT code's without it, plus the changes that VASP finds in r²SCAN, since our DFT code can't add it with our PAW files that hold 4f electrons in the core."], "values": {"gap_slope_with_pressure_meV_per_GPa": 34.9, "gap_slope_with_log_volume_eV": -6.72, "least_direct_gap_slope_with_log_volume_eV": -6.72, "hydrostatic_bulk_modulus_GPa": 193}, "measured": ["Measured: bulk modulus 193 GPa (polycrystal, ultrasonic resonance).", "Measured: bulk modulus 193.5 GPa (powder, ultrasonic resonance)."], "structure": {"origin_choice": 2, "cell": {"a": 10.328}, "sites": [["Er", "16c", 0, 0, 0], ["Sn", "16d", 0.5, 0.5, 0.5], ["O", "8a", 0.125, 0.125, 0.125], ["O", "48f", 0.4105, 0.125, 0.125]], "relaxed_in": "r²SCAN", "starting_structure": "a calculated one from the Materials Project"}, "ground_state": {"method": "r²SCAN", "program": "our DFT code", "energy_above_hull_meV_per_atom": 0, "band_gap_eV": 3.57, "band_gap_with_spin_orbit_eV": 3.55, "magnetic_order_without_4f_moments": "none"}, "notes_on_the_results": {"notes": ["With 2% less and more volume (steps of 0.02 in ln V), and the shape and atoms relaxed, the pressure changes by +4.02 and −3.68 GPa, which is a bulk modulus of 193 GPa.", "The r²SCAN gap changes by +134 meV when squeezed and by −135 meV when stretched, so dE/d ln V is −6.72 eV and dE/dP is 34.9 meV per GPa.", "The gap stays direct, so the least direct gap has nearly the same slope."]}, "run_times": {"this_property": ["Our DFT code, r²SCAN relaxation in a fixed cell, 3 runs (22 atoms, 5×5×5 k-mesh): from 7 s (1 step) to 15 s (3 steps) on 16 vCPUs (AMD EPYC), summing to 32 s.", "Our DFT code, r²SCAN single point with band energies, 3 runs (22 atoms, bands at 8 k-points): from 8 s (3×3×3 k-mesh) to 12 s (4×4×4 k-mesh) on 4 vCPUs (AMD EPYC), summing to 29 s.", "Together these used 10 vCPU-minutes."]}}